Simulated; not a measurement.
{"formula": "CoSb3", "space_group": "Im-3", "property": "the elastic constants, and the bulk, shear and Young's moduli, in a hybrid", "method": {"name": "small strains in a hybrid, starting from the crystal as relaxed in r²SCAN0", "program": "dft", "run_in": "r²SCAN0", "as_run": ["The DFT code strained the relaxed crystal in r²SCAN0. Its stresses are corrected for a coarse k-mesh by runs of r²SCAN."], "in_general": "The crystal is strained slightly along each independent direction, in the hybrid that relaxed it and its own magnetic order. Each cell's atoms are relaxed on a coarse k-mesh, and r²SCAN's change of stress on a fine one corrects for that, except in a magnetic or correlated insulator, or where a strain nearly closes r²SCAN's gap. The moduli are Hill's means at 0 K. The DFT code relaxes the crystal and each strained cell's atoms, and gives the stresses. Our own scripts combine them and fit the constants."}, "notes": ["The DFT code strained the relaxed crystal in r²SCAN0. Its stresses are corrected for a coarse k-mesh by runs of r²SCAN."], "structure": {"cell": {"a": 8.99}, "sites": [["Co", "8c", 0.25, 0.25, 0.25], ["Sb", "24g", 0, 0.1571, 0.3358]], "relaxed_in": "r²SCAN0", "starting_structure": "a measured one from the Crystallography Open Database"}, "values": {"bulk_modulus_in_GPa": 95, "shear_modulus_in_GPa": 74, "Young's_modulus_in_GPa": 176}, "notes_on_the_results": {"notes": ["Elastic constants in GPa (atoms relaxed under strains of about 1%): C₁₁ = 215, C₁₂ = 35.2, C₄₄ = 64.7.", "A polycrystal, by Hill's mean: bulk modulus 95.1 GPa, shear modulus 73.8 GPa, Young's modulus 176 GPa, Poisson's ratio 0.19.", "Held at the hybrid's lattice and not its own, and with its atoms relaxed, r²SCAN gives a bulk modulus of 102 GPa and a shear modulus of 68.8 GPa."]}, "run_times": {"this_calculation": ["r²SCAN relaxation in a fixed cell for the elastic constants, 3 runs (16 atoms, 8×8×8 k-mesh, 5 steps): 36 s to 2.6 min each on 16 vCPUs (AMD EPYC), summing to 5.7 min.", "r²SCAN0 relaxation in a fixed cell for the elastic constants, 2 runs (16 atoms, 2×2×2 k-mesh, 4 steps): 3.1 to 3.3 min each on 16 vCPUs (AMD EPYC).", "r²SCAN single point for the elastic constants, 2 runs (16 atoms, 2×2×2 k-mesh): 13 s each on 4 vCPUs (Intel Xeon).", "r²SCAN single point for the elastic constants, 2 runs (16 atoms, 8×8×8 k-mesh): 28 to 37 s each on 16 vCPUs (AMD EPYC).", "Together these used 3.5 vCPU-hours."]}}